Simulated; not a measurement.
{"material": "amorphous SiO₂/largely crystalline HfO₂ with an oxide layer of 75% Ce and 25% Ga", "family": "dipole layers between amorphous silica and largely crystalline hafnia", "design": {"dopant": "Ce", "codopant": "Ga", "share": 25}, "added_cations_1e14_per_cm2": {"Ce": 5.44, "Ga": 1.81}, "method": "Learned potentials made this structure. NEP89 quenched the two films, and PET-MAD relaxed them, and then, with every mass set to 25 u, melted the middle of the stack at 5000 K, held it at 3200 K for 4.5 ps, cooled it to 1400 K in 9 ps and then to 100 K, and relaxed it. r²SCAN at 500 eV (PAW, Γ point, dipole correction) then relaxed it for up to 12 steps, towards 0.12 eV/Å. Atoms tagged 0 stayed where the potentials put them, and those tagged 2 moved as one body. The undoped stacks' and crystalline oxides' values were calculated beforehand in the DFT code, with the same PAW files. A threshold shift is the vacuum step of a blank, which is the same stack with a layer of HfO₂, less this stack's.", "check_against_measurements": "This method missed its check: for six elements, differences between mean shifts were 0.32 V off, where 0.25 was allowed and predicting no change gives 0.44. That supports a large change's direction, and not its size. The other quantities are unchecked. No measured shift was compared for Ce. No measured shift was compared for Ga.", "limits": "There is no silicon channel, gate metal or fixed charge, and the layer was put at the interface by hand. The potentials have no explicit long-range electrostatics. PET-MAD's energies favour large dipoles more than r²SCAN's do, so it probably exaggerates differences between layers. The slab's free faces can set its gap. The melt's height is fixed by an assumed volume for each oxide, which the added thickness mostly repeats.", "note": "This is one small glass. Its step scatters from glass to glass by 0.6 to 1.2 V, depending on the layer, so only the mean of many is a prediction. A state's shares are as the DFT code divides it among the atoms, and another division would give other shares.", "zero_of_the_shifts": "The blank only adds HfO₂ to HfO₂, which should shift nothing, yet its vacuum step lies 0.26 ± 0.05 V from that of the stack with no layer, for an unknown cause. So the zero of these shifts is unsure by about that much, and those from the blank were mostly more negative than the measured ones.", "threshold_shift_of_all_cells_V": {"mean": -0.463, "standard_error": 0.065, "cells": 123, "mean_from_the_stack_with_no_layer": -0.201}, "r2SCAN": {"vacuum_step_hafnia_less_silica_eV": -1.788, "slab_gap_eV": 1.603, "highest_filled_state_shares": {"O": 0.94, "Si": 0.0, "Hf": 0.04, "Ga": 0.0, "Ce": 0.02}, "lowest_empty_state_shares": {"O": 0.03, "Si": 0.0, "Hf": 0.0, "Ga": 0.0, "Ce": 0.97}, "threshold_shift_V": -0.215, "largest_force_left_eV_per_angstrom": 0.103, "dopants": {"Ce": {"effective_coordination_number": 5.18, "oxygen_bond_angstrom": 2.255, "share_of_its_oxygens_on_Si": 0.4, "share_of_its_oxygens_on_Hf": 0.56}, "Ga": {"effective_coordination_number": 3.91, "oxygen_bond_angstrom": 1.861, "share_of_its_oxygens_on_Si": 0.29, "share_of_its_oxygens_on_Hf": 0.43}}, "Si_O_Si_bridges": 40, "oxygens_on_one_Si": 16, "O_O_bonds": 0}, "structure_from_the_learned_potentials": {"cell_angstrom": [10.5, 10.5, 30.0], "elements": "O O Si O Si Si Si O O O O Si O O O O O O O Si O Si O Si O Si Si O O Si O Si O O O O O Si O O Si O Si Si O O Si O O O O Si Si O O O Si O Si O O O O O O O O Si O Si Si O Hf O O Hf O Hf O O Hf O Hf O O O O O Hf Hf O O Hf O O O O Hf O O Hf O O O O O O O Hf Hf O O O O Hf O Hf O Hf Hf O O Hf Hf Hf O O Hf O O Hf O Hf O O O O Hf O Hf O O O O O O O O Ga Ce O O Ce O O O Ce O O Ce Ga Ce Ce O O O O", "tags": "01110001101101101001010101101101101111000100010111111011000110001001110122111111122221211221121121211211112212212122222112221121222221112211212111111111111111111111111", "positions_angstrom": [[1.367, 3.552, 9.227], [0.285, 2.539, 13.168], [6.786, 4.993, 9.729], [5.356, 4.586, 12.741], [2.68, 0.043, 7.432], [1.785, 3.06, 7.73], [7.221, 2.867, 6.115], [0.26, 5.232, 13.831], [0.626, 8.174, 11.912], [1.906, 1.447, 7.664], [6.137, 8.73, 11.292], [4.758, 8.569, 12.121], [5.672, 4.278, 8.819], [5.946, 6.622, 15.513], [4.4, 9.619, 13.272], [3.459, 10.0, 8.778], [1.486, 4.412, 11.641], [0.466, 3.497, 6.805], [2.461, 7.602, 8.757], [3.92, 3.804, 17.956], [6.526, 1.433, 5.714], [6.691, 8.1, 15.485], [8.234, 2.994, 7.468], [7.45, 9.499, 10.792], [9.153, 5.465, 6.738], [5.967, 5.976, 12.209], [7.616, 10.368, 13.598], [6.089, 9.77, 6.948], [7.579, 0.108, 11.978], [5.434, 1.979, 14.692], [8.081, 5.749, 9.056], [10.323, 9.188, 10.975], [1.744, 1.764, 11.219], [5.876, 3.805, 6.328], [1.56, 0.118, 13.472], [10.276, 0.192, 11.624], [5.939, 6.094, 10.597], [2.074, 3.264, 10.691], [10.291, 7.312, 8.051], [7.688, 7.738, 7.526], [4.943, 3.433, 7.639], [1.591, 9.93, 16.222], [8.811, 6.591, 7.858], [9.366, 3.856, 6.585], [3.839, 0.305, 6.284], [3.666, 8.45, 10.926], [5.399, 0.698, 6.68], [3.664, 3.426, 11.096], [9.536, 4.406, 11.689], [7.514, 5.785, 12.67], [7.148, 8.859, 14.096], [0.282, 4.148, 12.658], [8.028, 4.262, 12.203], [5.242, 8.067, 8.738], [7.25, 3.884, 10.818], [10.276, 8.133, 19.783], [3.756, 8.474, 9.309], [8.5, 3.417, 5.196], [6.584, 8.789, 8.116], [3.044, 4.37, 13.723], [10.355, 7.388, 17.162], [1.533, 9.385, 7.135], [3.312, 3.668, 7.429], [7.314, 9.8, 9.164], [6.6, 0.974, 14.214], [0.505, 9.265, 9.528], [5.182, 1.82, 7.871], [0.828, 1.146, 12.421], [4.49, 2.26, 13.405], [4.066, 3.642, 12.676], [1.046, 8.33, 8.314], [8.804, 8.625, 10.857], [8.385, 9.678, 23.27], [4.887, 0.613, 24.797], [7.894, 7.353, 20.517], [10.044, 6.306, 15.32], [1.342, 9.875, 21.16], [9.03, 3.676, 19.204], [8.513, 9.896, 21.109], [9.495, 5.858, 19.07], [10.24, 10.26, 19.89], [10.132, 5.545, 22.988], [1.38, 4.426, 23.274], [3.135, 0.29, 22.985], [3.133, 5.537, 22.979], [9.796, 1.783, 19.382], [10.135, 0.295, 22.977], [7.093, 3.635, 19.95], [5.545, 2.434, 20.492], [6.634, 7.013, 24.37], [1.382, 0.612, 24.798], [4.149, 9.801, 18.456], [3.098, 10.323, 20.171], [1.38, 3.054, 24.748], [6.213, 3.207, 15.434], [8.126, 3.634, 17.488], [4.879, 3.055, 24.752], [6.736, 4.868, 16.535], [3.132, 3.011, 22.792], [6.776, 6.015, 18.364], [6.676, 9.182, 20.655], [8.382, 5.865, 24.804], [4.779, 9.598, 21.2], [1.498, 0.393, 18.89], [10.453, 1.952, 16.298], [8.017, 3.2, 13.391], [10.133, 8.268, 22.791], [6.633, 8.266, 22.787], [6.721, 5.607, 20.408], [10.134, 7.015, 24.376], [4.884, 5.864, 24.793], [5.208, 7.03, 20.404], [10.135, 3.019, 22.79], [8.01, 7.871, 16.406], [3.135, 7.01, 24.367], [3.134, 8.263, 22.783], [10.135, 1.762, 24.372], [6.635, 0.294, 22.98], [6.635, 1.76, 24.375], [1.0, 2.093, 17.916], [7.603, 0.952, 16.768], [8.385, 0.612, 24.798], [1.384, 9.677, 23.269], [3.134, 1.76, 24.376], [9.911, 6.624, 21.059], [3.723, 1.62, 20.446], [8.383, 8.307, 24.743], [3.377, 6.076, 20.77], [4.883, 8.305, 24.741], [8.386, 3.054, 24.745], [4.883, 4.422, 23.273], [6.635, 5.541, 22.982], [8.384, 4.429, 23.275], [4.937, 4.557, 21.15], [1.281, 5.532, 16.185], [8.623, 4.965, 21.202], [1.386, 8.305, 24.742], [4.885, 9.676, 23.269], [6.804, 8.855, 18.691], [8.606, 7.718, 18.386], [1.386, 5.864, 24.799], [9.492, 9.675, 18.002], [6.629, 3.015, 22.794], [10.223, 8.31, 14.773], [6.438, 0.753, 19.939], [9.014, 0.32, 14.265], [4.978, 7.096, 12.854], [3.185, 7.357, 16.76], [1.0, 8.792, 13.525], [3.337, 9.834, 15.166], [1.3, 5.78, 20.986], [5.119, 2.852, 18.516], [3.274, 6.012, 15.019], [4.549, 4.821, 16.834], [5.544, 9.038, 16.22], [4.557, 1.17, 15.803], [1.257, 6.068, 18.276], [2.826, 7.471, 19.456], [8.434, 5.243, 15.546], [4.729, 7.648, 18.102], [10.423, 9.228, 16.446], [8.676, 2.287, 15.246], [5.967, 0.517, 17.671], [2.741, 2.884, 17.403], [3.31, 4.89, 19.081], [2.469, 7.889, 14.234], [0.521, 3.935, 18.596]]}, "structure_after_r2SCAN": {"cell_angstrom": [10.5, 10.5, 30.0], "elements": "O O Si O Si Si Si O O O O Si O O O O O O O Si O Si O Si O Si Si O O Si O Si O O O O O Si O O Si O Si Si O O Si O O O O Si Si O O O Si O Si O O O O O O O O Si O Si Si O Hf O O Hf O Hf O O Hf O Hf O O O O O Hf Hf O O Hf O O O O Hf O O Hf O O O O O O O Hf Hf O O O O Hf O Hf O Hf Hf O O Hf Hf Hf O O Hf O O Hf O Hf O O O O Hf O Hf O O O O O O O O Ga Ce O O Ce O O O Ce O O Ce Ga Ce Ce O O O O", "tags": "01110001101101101001010101101101101111000100010111111011000110001001110122111111122221211221121121211211112212212122222112221121222221112211212111111111111111111111111", "positions_angstrom": [[1.367, 3.552, 9.227], [0.277, 2.548, 13.107], [6.772, 5.015, 9.722], [5.378, 4.685, 12.774], [2.68, 0.043, 7.432], [1.785, 3.06, 7.73], [7.221, 2.867, 6.115], [0.179, 5.179, 13.824], [0.657, 8.184, 11.912], [1.906, 1.447, 7.664], [6.165, 8.766, 11.295], [4.779, 8.637, 12.106], [5.672, 4.278, 8.819], [5.992, 6.804, 15.523], [4.432, 9.728, 13.223], [3.459, 10.0, 8.778], [1.488, 4.435, 11.63], [0.466, 3.497, 6.805], [2.461, 7.602, 8.757], [3.975, 4.013, 17.951], [6.526, 1.433, 5.714], [6.71, 8.294, 15.485], [8.234, 2.994, 7.468], [7.47, 9.543, 10.79], [9.153, 5.465, 6.738], [5.987, 6.055, 12.188], [7.636, 10.501, 13.576], [6.089, 9.77, 6.948], [7.594, 0.183, 11.951], [5.482, 2.131, 14.708], [8.081, 5.749, 9.056], [10.338, 9.187, 10.978], [1.788, 1.792, 11.192], [5.876, 3.805, 6.328], [1.622, 0.179, 13.427], [10.307, 0.201, 11.609], [5.912, 6.121, 10.577], [2.101, 3.3, 10.683], [10.291, 7.312, 8.051], [7.688, 7.738, 7.526], [4.943, 3.433, 7.639], [1.598, 10.04, 16.137], [8.811, 6.591, 7.858], [9.366, 3.856, 6.585], [3.839, 0.305, 6.284], [3.68, 8.47, 10.927], [5.399, 0.698, 6.68], [3.684, 3.496, 11.107], [9.549, 4.442, 11.601], [7.546, 5.879, 12.608], [7.147, 9.004, 14.074], [0.26, 4.15, 12.609], [8.055, 4.351, 12.165], [5.242, 8.067, 8.738], [7.228, 3.921, 10.831], [10.33, 8.36, 19.762], [3.756, 8.474, 9.309], [8.5, 3.417, 5.196], [6.584, 8.789, 8.116], [3.048, 4.531, 13.691], [10.371, 7.532, 17.118], [1.533, 9.385, 7.135], [3.312, 3.668, 7.429], [7.314, 9.8, 9.164], [6.636, 1.131, 14.185], [0.505, 9.265, 9.528], [5.182, 1.82, 7.871], [0.855, 1.174, 12.374], [4.491, 2.397, 13.454], [4.074, 3.758, 12.682], [1.046, 8.33, 8.314], [8.81, 8.652, 10.885], [8.437, 9.954, 23.263], [4.939, 0.89, 24.79], [7.94, 7.591, 20.5], [10.146, 6.413, 15.249], [1.401, 10.144, 21.147], [9.095, 3.904, 19.217], [8.584, 10.153, 21.088], [9.564, 6.074, 19.072], [10.313, 10.469, 19.854], [10.184, 5.822, 22.982], [1.432, 4.703, 23.267], [3.187, 0.566, 22.979], [3.185, 5.814, 22.972], [9.877, 2.012, 19.34], [10.187, 0.571, 22.971], [7.162, 3.878, 19.97], [5.617, 2.688, 20.499], [6.687, 7.29, 24.364], [1.435, 0.888, 24.792], [4.208, 10.011, 18.477], [3.156, 10.612, 20.171], [1.432, 3.33, 24.741], [6.255, 3.365, 15.448], [8.182, 3.82, 17.509], [4.932, 3.332, 24.745], [6.805, 5.03, 16.568], [3.184, 3.288, 22.785], [6.814, 6.231, 18.364], [6.746, 9.461, 20.649], [8.434, 6.142, 24.798], [4.838, 9.877, 21.188], [1.572, 0.609, 18.854], [10.573, 2.19, 16.252], [8.074, 3.349, 13.405], [10.185, 8.545, 22.784], [6.686, 8.543, 22.78], [6.769, 5.854, 20.409], [10.186, 7.292, 24.369], [4.936, 6.14, 24.786], [5.219, 7.245, 20.383], [10.187, 3.295, 22.784], [8.008, 8.158, 16.433], [3.187, 7.287, 24.36], [3.186, 8.539, 22.776], [10.187, 2.038, 24.365], [6.688, 0.571, 22.973], [6.687, 2.036, 24.369], [1.05, 2.319, 17.902], [7.656, 1.135, 16.747], [8.437, 0.888, 24.791], [1.436, 9.953, 23.262], [3.186, 2.037, 24.369], [9.971, 6.868, 21.053], [3.78, 1.908, 20.395], [8.435, 8.584, 24.737], [3.413, 6.262, 20.756], [4.935, 8.582, 24.734], [8.438, 3.33, 24.739], [4.935, 4.699, 23.266], [6.687, 5.818, 22.975], [8.436, 4.705, 23.269], [4.987, 4.79, 21.145], [1.399, 5.735, 16.118], [8.678, 5.216, 21.202], [1.438, 8.582, 24.735], [4.937, 9.953, 23.263], [6.835, 9.092, 18.695], [8.645, 7.924, 18.372], [1.438, 6.141, 24.793], [9.566, 9.87, 17.95], [6.681, 3.292, 22.788], [10.266, 8.404, 14.709], [6.502, 1.012, 19.923], [9.036, 0.424, 14.264], [5.006, 7.176, 12.86], [3.287, 7.554, 16.708], [1.076, 8.87, 13.488], [3.394, 9.972, 15.136], [1.346, 5.989, 20.982], [5.211, 3.118, 18.512], [3.447, 6.159, 14.982], [4.598, 5.026, 16.821], [5.546, 9.233, 16.197], [4.606, 1.312, 15.815], [1.313, 6.28, 18.226], [2.842, 7.626, 19.403], [8.488, 5.486, 15.608], [4.772, 7.869, 18.112], [10.422, 9.356, 16.371], [8.746, 2.405, 15.235], [6.013, 0.72, 17.669], [2.815, 3.071, 17.401], [3.356, 5.087, 19.065], [2.546, 7.986, 14.202], [0.588, 4.168, 18.574]]}, "run_times": ["melt and quench of 2 cells with the learned potential PET-MAD, 64 runs (167 atoms): 2,063 to 5,001 s each on 4 vCPUs (AMD EPYC, Intel Xeon).", "r²SCAN relaxation, 128 runs (167 atoms): 434 to 13,799 s each on 16 vCPUs (AMD EPYC, Intel Xeon).", "HSE06 single point, 4 runs (167 atoms): 563 to 1,136 s each on 16 vCPUs (AMD EPYC, Intel Xeon)."]}